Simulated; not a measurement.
{"formula": "TiV3", "space_group": "P4/nmm", "property": "Bader charges", "method": {"name": "r²SCAN, with Bader's analysis of an all-electron density by linearised augmented plane waves (LAPW), on the structure that was relaxed by PAW", "program": "The DFT code, after a first analysis in the DFT code", "known_error": "LAPW is used since a first analysis by PAW showed a very flat density between the atoms. There a small change of the density can create, remove or multiply the electrons outside the atoms, and the DFT code warns that even a small error or strain can change an atom's charge by over 1 e. We give no figure for LAPW's own error, and these values are for one functional, one volume and one k-mesh, and for its default basis. A larger basis can still change or remove a faint maximum."}, "notes": ["Sites are numbered by element in the order of the structure's list, and are given only where an element's atoms differ by 0.05 e or more.", "A Bader charge is not an oxidation state: in a salt it's usually smaller, and in an alloy it also counts how the atoms share the space.", "Our own script averages the atoms' charges, and gives any maximum of the density on a bond between two like atoms of a non-metal or metalloid to those atoms.", "Electrons between the atoms, as in an electride, count as an atom's unless the density has a maximum there.", "The remaining notes are on the crystal's structure and ground state.", "r²SCAN can give a metal moments that are too large, or that the real one lacks, and can choose the wrong order.", "r²SCAN's large moments on V made several metals' volumes over 5% too large in our tests."], "caution": "The crystal's structure or ground state is in some doubt; see the notes after the results.", "structure": {"origin_choice": 2, "cell": {"a": 3.057, "c": 12.605}, "sites": [["Ti", "2c", 0.25, 0.25, 0.0716], ["V", "2c", 0.25, 0.25, 0.3259], ["V", "2c", 0.25, 0.25, 0.5587], ["V", "2c", 0.25, 0.25, 0.7899]], "relaxed_in": "r²SCAN", "starting_structure": "a calculated one from the Alexandria database"}, "values": {"mean_charges_e": {"Ti": 0.45, "V": -0.13}, "charges_of_unlike_sites_e": {"V1": -0.03, "V2": 0.04, "V3": -0.41}, "mean_basin_volumes_Å3": {"Ti": 14.6, "V": 14.7}, "electrons_outside_the_atoms_per_formula_unit": 0.05}, "ground_state": {"method": "r²SCAN", "program": "dft", "energy_above_hull_meV_per_atom": null, "magnetic_order": "antiferromagnetic"}, "notes_on_the_results": {"notes": ["The density has maxima away from the nuclei, whose 0.05 electrons per formula unit belong to no atom.", "Those maxima are faint: on the way to a nearby nucleus the density falls by at most 0.14%. The charges of a formula unit's atoms add up to the electrons outside the atoms, and so depend on them too.", "A run by PAW on the same build, with a cutoff of 700 eV, has 0.05 electrons per formula unit outside the atoms, and the same charges within 0.01 e.", "The LAPW run was spin-polarised, and its cell of 16 atoms ended with an absolute magnetisation of 16.31 μB, for the first analysis's 16.08.", "The remaining notes are on the crystal's structure and ground state.", "In its magnetic order, a distortion strains the crystal by up to 0.4%, which is averaged out in the structure that is given."]}, "run_times": {"this_property": ["r²SCAN single point with Bader charges (16 atoms, 400 k-points, spin-polarised): 61 s on 16 vCPUs (AMD EPYC).", "r²SCAN all-electron LAPW single point with Bader charges (16 atoms, 400 k-points, spin-polarised): 13 min on 4 vCPUs (Intel Xeon).", "r²SCAN single point with Bader charges (16 atoms, 400 k-points, spin-polarised, 700 eV cutoff): 5.2 min on 4 vCPUs (Intel Xeon).", "Together these used 87 vCPU-minutes."]}}